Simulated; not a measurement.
{"formula": "ZnBi", "space_group": "P6_3/mmc", "property": "electric field gradients and quadrupole couplings", "method": {"name": "r²SCAN+rVV10", "program": "dft", "known_error": "In our tests on 74 crystals, 83 quadrupole couplings of various elements lay typically 10% from the measured ones, and within 25% four times in five, though small ones can be far off."}, "notes": ["Spin–orbit coupling is left out, which can move the gradients at and beside Bi. In our tests it moved some heavy elements' by next to nothing, and Bi's in Bi₂Se₃ by over half."], "caution": "Some of these results are doubtful; see the notes after them.", "values": {"sites": null}, "structure": {"cell": {"a": 4.627, "c": 5.171}, "sites": [["Zn", "2a", 0, 0, 0], ["Bi", "2c", "1/3", "2/3", 0.25]], "relaxed_in": "r²SCAN+rVV10", "starting_structure": "a calculated one from the Alexandria database"}, "ground_state": {"method": "r²SCAN+rVV10", "program": "dft", "energy_above_hull_meV_per_atom": 127, "magnetic_order": "none"}, "notes_on_the_results": {"notes": ["The gradients are for atoms at rest. Vzz is the tensor's principal value of largest size, in 10²¹ V/m², and η its asymmetry. C_Q is the size of eQVzz/h, for ²⁰⁹Bi, which has spin 9/2 and Q = −422 mb (arXiv:2503.19488). None is given as a value, since a gradient at Bi didn't settle.", "The gradient at Bi didn't settle, since its Vzz of about +0.19 changes by 0.41 on a coarser mesh of k-points.", "Vzz at other sites: Zn −1.96.", "At another element's site that isn't called unsure, a coarser mesh of k-points may change the gradient by up to a quarter, or by 0.04 × 10²¹ V/m² where it is small.", "The remaining notes are on the crystal's structure and ground state.", "Another structure of this formula, one from the Materials Project in space group Pbca, lies 24 meV per atom below the crystal."]}, "run_times": {"this_property": ["r²SCAN+rVV10 single point with electric field gradients (4 atoms, 12,672 k-points, 800 eV cutoff): 66 s on 16 vCPUs (Intel Xeon).", "r²SCAN+rVV10 single point with electric field gradients (4 atoms, 4,800 k-points, 800 eV cutoff): 35 s on 4 vCPUs (AMD EPYC).", "Together these used 20 vCPU-minutes."]}}